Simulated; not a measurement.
{"formula": "Rb3CaCe3S8", "space_group": "R-3m", "property": "relaxed structure and formation energy", "method": {"name": "r²SCAN+rVV10", "program": "dft", "known_error": "On compounds with a large volume per atom in our tests, it missed measured formation enthalpies by 0.06 eV per atom and volumes by 1.7% on average. Its competing phases and elements may have used any of our builds. Put on one zero, their energies agreed within 0.13 meV per atom in nine of ten, but about one magnetic run in fifty ended in another state."}, "notes": ["A learned potential took the relaxation's first steps, and DFT finished it. No distortion of lower symmetry was looked for, except any that an order of spins or orbitals brings, so the crystal may be unstable against one.", "The hull is built from a list of measured and predicted phases of these elements, in the same method. Most of those were relaxed by a learned potential and then loosely by DFT, which in a few left the potential's cell as it was.", "The states at the Fermi level are averaged over about 0.1 eV.", "A label such as S1 counts that element's sites, in the structure's order.", "The formation energy is relative to bcc Rb, fcc Ca, fcc Ce and orthorhombic S₈.", "Our list of phases has no other structure of this formula, so none was compared.", "r²SCAN leaves the 4f electron of trivalent Ce at the Fermi level, which can make an insulator a metal. A partly filled 4f shell has several states in r²SCAN, and a calculation can end in one that is up to 0.1 eV per atom above the lowest.", "r²SCAN+rVV10 can give a metal moments that are too large, or that the real one lacks, and can choose the wrong order.", "The moment on Ce is the spin alone, without the orbital moment, which opposes the spin and is usually larger."], "caution": "Some of these results are doubtful; see the notes after them.", "structure": {"cell": {"a": 8.235, "c": 22.874}, "sites": [["Rb", "9d", 0.5, 0, 0.5], ["Ca", "3a", 0, 0, 0], ["Ce", "9e", 0.5, 0, 0], ["S", "6c", 0, 0, 0.2678], ["S", "18h", 0.1619, 0.8381, 0.6034]], "relaxed_in": "r²SCAN+rVV10", "before_relaxation": {"source": "a calculated one from the Alexandria database", "space_group": "R-3m", "cell": {"a": 8.311, "c": 23.138}, "sites": [["Rb", "9d", 0.5, 0, 0.5], ["Ca", "3a", 0, 0, 0], ["Ce", "9e", 0.5, 0, 0], ["S", "6c", 0, 0, 0.2688], ["S", "18h", 0.1615, 0.8385, 0.6045]]}}, "values": {"formation_energy_eV_per_atom": -2.014, "energy_above_hull_meV_per_atom": 48, "cohesive_energy_eV_per_atom": 4.84, "band_gap_eV": 0.0, "states_at_fermi_level_per_eV_per_atom": 0.93, "unenhanced_sommerfeld_coefficient_mJ_per_K2_per_mol_of_atoms": 2.2, "density_g_per_cm3": 3.61, "volume_Å3_per_atom": 29.85, "magnetic_order": "ferromagnetic", "kind_of_order_is_decided_in_this_method": false, "net_moment_μB_per_formula_unit": 1.0, "dimensions_of_bonding": 3, "is_polar": false, "nearest_neighbours_Å": {"Ce–S": 2.75, "Ca–S": 2.84, "Rb–S": 3.32}, "neighbours": {"Rb": "6 S (2 at 3.32 and 4 at 3.38 Å) [RbS₆ octahedron, angles 76 to 104°]", "Ca": "6 S at 2.84 Å [CaS₆ octahedron, angles 84 to 96°]", "Ce": "6 S (4 at 2.75 and 2 at 2.81 Å) [CeS₆ octahedron, angles 85 to 95°]", "S1": "3 Ce at 2.81 Å and 3 Rb at 3.32 Å", "S2": "2 Ce at 2.75 Å, 1 Ca at 2.84 Å and 2 Rb at 3.38 Å"}, "lowest_mixture_of_other_formulas": [{"formula": "Rb4CaCe3S8", "space_group": "R-3m", "share_of_atoms": 0.739, "formation_energy_eV_per_atom": -2.073, "structure_is_from": "Alexandria"}, {"formula": "RbCe2S6", "space_group": "Immm", "share_of_atoms": 0.139, "formation_energy_eV_per_atom": -1.725, "structure_is_by_analogy": true}, {"formula": "Ce3S5", "space_group": "Pnma", "share_of_atoms": 0.082, "formation_energy_eV_per_atom": -2.321, "structure_is_by_analogy": true}, {"formula": "CaS", "space_group": "Fm-3m", "share_of_atoms": 0.041, "formation_energy_eV_per_atom": -2.485, "structure_is_from": "the Materials Project"}], "energy_above_that_mixture_meV_per_atom": 48}, "notes_on_the_results": {"notes": ["Through its 6 S, Ca shares edges with 6 Ce. Through its 6 S, Ce shares edges with 2 Ca and 4 Ce. That count leaves out Rb.", "The magnetic order is undecided, since the lowest states are too close to rank with confidence.", "Any gap is under 0.05 eV. Its Fermi level lies less than 0.1 eV above a gap of about 1.0 eV, with 1 electron between them for every 15 atoms, and less than 0.1 eV below a gap of about 0.4 eV, with 2 holes between them for every 15 atoms."]}, "run_times": {"relaxation_and_ground_state": ["The learned potential PET-MAD, first guess at the structure, which DFT may not use (15 atoms): 10 s on 4 vCPUs (AMD EPYC).", "r²SCAN+rVV10 single point (15 atoms, 25 k-points, spin-polarised): 2.1 min on 4 vCPUs (Intel Xeon).", "r²SCAN+rVV10 single point (30 atoms, 50 k-points, spin-polarised, light settings): 53 s on 16 vCPUs (Intel Xeon).", "r²SCAN+rVV10 relaxation (15 atoms, 108 k-points, spin-polarised, 5 steps): 2.3 min on 16 vCPUs (Intel Xeon).", "r²SCAN+rVV10 single point (15 atoms, 100 k-points, light settings): 26 s on 4 vCPUs (Intel Xeon).", "r²SCAN+rVV10 single point, 12 runs (spin-polarised): from 15 s (15 atoms, 100 k-points, light settings) to 8.6 min (60 atoms, 64 k-points) on 16 vCPUs, summing to 22 min.", "r²SCAN+rVV10 relaxation, 5 runs (spin-polarised, 4 steps): from 33 s (15 atoms, 256 k-points) to 8.1 min (60 atoms, 64 k-points) on 16 vCPUs (Intel Xeon), summing to 18 min.", "r²SCAN+rVV10 single point with band energies, 2 runs (15 atoms, 256 k-points, spin-polarised): 17 s (bands at 26 k-points) and 59 s (bands at 66 k-points) on 16 vCPUs.", "Together these used 12 vCPU-hours."]}}